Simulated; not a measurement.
{"formula": "MgZrNiIr", "space_group": "F-43m", "property": "orbital make-up of the electronic states", "method": {"name": "r²SCAN, with Löwdin's projections of the states", "program": "our DFT code", "known_error": "In our tests on 61 crystals, our DFT code and VASP agreed within 0.05 eV on a centre and 1 point on a share nine times in ten, but another choice of orbitals often changes a share by 10 to 60% of itself, and typically moves a centre by 0.1 eV, or by 0.3 for an early metal's d and 0.7 for a metal's p."}, "notes": ["Our DFT code projects the states on free atoms' orbitals, made orthogonal by Löwdin's method, and our own script averages over energy, so counts and shares are approximate.", "A shell's centre is the mean energy of the middle 80% of its filled states, over all its element's atoms, and its marks are the means around their 10% and 90% points. Its count includes its share of the bonds, so a formally empty shell has one too.", "Energies are from the Fermi level, and states are counted down to −12 eV, or −17 for Zr 4d. A shell may have gaps between its marks, so its centre is a mean and needn't be a level. Weight in a distant band can pull a mark far out, and the centre too.", "Densities of states are of both spins, and are converged to about 5%, except beside narrow peaks and in dips. Those at the Fermi level are averaged over about 0.1 eV, so beside a steep edge they take in its tail.", "The rest of the states lies in shells that aren't named, such as most elements' outer s, or in no orbital, as between the atoms. Most metals' empty p shells aren't projected on, so their neighbours' counts and shares take in part of that weight.", "These states are calculated without spin–orbit coupling, which would split Ir 5d."], "values": {"filled_shells": {"Zr 4d": {"electrons_per_atom": 3.2, "centre_eV": -2.96, "lower_mark_eV": -4.8, "upper_mark_eV": -0.7}, "Ni 3d": {"electrons_per_atom": 8.9, "centre_eV": -1.92, "lower_mark_eV": -3.2, "upper_mark_eV": -1.1}, "Ir 5d": {"electrons_per_atom": 8.2, "centre_eV": -3.04, "lower_mark_eV": -4.4, "upper_mark_eV": -1.6}}, "states_at_the_fermi_level_per_eV_per_atom": 0.59, "mean_states_per_eV_per_atom_in_ranges_from_the_fermi_level": {"−1.5 to 0 eV": 0.62, "−0.3 to 0 eV": 0.69, "0 to 0.3 eV": 0.51, "0 to 1.5 eV": 0.52}, "shares_at_the_fermi_level_percent": {"Ni 3d": 30, "Zr 4d": 25, "Ir 5d": 16, "the rest": 29}, "states_at_the_fermi_level_per_eV_per_atom_of_its_element": {"Zr 4d": 0.59, "Ni 3d": 0.71, "Ir 5d": 0.38}}, "structure": {"cell": {"a": 6.319}, "sites": [["Mg", "4a", 0, 0, 0], ["Zr", "4b", 0.5, 0.5, 0.5], ["Ni", "4c", 0.25, 0.25, 0.25], ["Ir", "4d", 0.75, 0.75, 0.75]], "relaxed_in": "r²SCAN", "starting_structure": "a calculated one from the Alexandria database"}, "ground_state": {"method": "r²SCAN", "program": "our DFT code", "energy_above_hull_meV_per_atom": 26, "magnetic_order": "none"}, "notes_on_the_results": {"notes": ["Within 1.5 eV of the Fermi level the density of states, per eV and atom and averaged over about 0.1 eV, is highest (1.51) at the lower end of that range. Within 1.5 eV of the Fermi level it is lowest (0.098) at +1.35 eV."]}, "run_times": {"this_property": ["Our DFT code, r²SCAN single point with density of states (4 atoms, 10×10×10 k-mesh, 18×18×18 k-mesh for the density of states): 18 s on 4 vCPUs (AMD EPYC)."]}}